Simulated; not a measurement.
{"series": "Al on the Ga site of GaN in a stack of Al₀.₂₅Ga₀.₇₅N on GaN(0001), by its depth at interface 2, the N face, (000-1), of GaN against Al₀.₂₅Ga₀.₇₅N", "what_changes": "its depth, and with it the local bonds and strain, and the potential of any built-in field, which in a glass is an accident of this small cell", "about": "These values are gathered from the members' own records, and the series may have further members that aren't given here. A pair of members is compared in the methods that have both. The methods disagree on it if two put it in opposite orders, each by more than any stated margin, and it's otherwise too close to tell if one is within that margin. Signs are counted likewise. A percentage is null where the mean size is within the margin. Agreement between methods doesn't show that they're right.", "quantities": [{"quantity": "the formation energy of charge 0, in eV, with atoms exchanged with their elements", "methods_and_checks": ["Plane-wave PAW DFT, with waves that fade out about a cutoff of 510 eV and end at 561, the one k-point (¼, ¼, ¼) and 0.01 eV of Gaussian smearing. The meta-GGA r²SCAN and the screened hybrid HSE06 each relaxed all the atoms, at a fixed lattice. Each cell is a periodic stack of 200 to 350 atoms or so, and a charge's images are corrected for in a model of layered dielectrics. Each charge has the lowest form that a search found near that site with the charge kept at the defect. Where a level lies outside the stack's gap, one of its charges is only metastable, and may lie several eV over a form that gives its carrier to the bands. A layer's band edges are calculated apart, in the same functional on a k-mesh, and lined up by the potential at its inner atoms. They are the bulk material's, and lack a thin layer's confinement, though a monolayer's are those of the lone sheet. A crystal's have r²SCAN's shift from spin–orbit coupling, which nothing else has, and a glass's lie in the tails of its bands. Against 10 measured levels of dangling bonds at Si and SiC under SiO₂, HSE06 was 0.58 eV off on average (28% of the gap). That failed our check, as it did no better between like cases than predicting no change. On Si its +1/0 levels were on average 0.31 eV too low (28%), and its 0/−1 levels 0.13 eV too high (12%). On SiC those of a C adatom over a second-layer C, which may not be the measured centre, were 2.01 eV too high (62%). Against 46 measured levels of main-group defects in bulk crystals, placed in the middle of such stacks' channels, HSE06 gave a value for 43, and was 0.13 eV off on average (7% of the gap). That missed our marks, but beat predicting no change between like cases. Against 24 measured levels of transition metals placed likewise, HSE06 was 0.18 eV off on average (13% of the gap). That passed our check. Against 7 measured valence offsets of heterojunctions, HSE06 was 0.12 eV off on average (23% of their size). That missed our marks, but beat predicting no change between like cases. HSE06's isotropic hyperfine couplings were a median of 22% from 9 measured ones. That missed our marks, but beat predicting no change between like cases."], "members": [{"member": "1.6 Å into the GaN from interface 2, the N face, (000-1), of GaN against Al₀.₂₅Ga₀.₇₅N (at Ga21, which was bonded to four N)", "HSE06": -1.86, "HISS": -1.94, "r²SCAN": -1.92}, {"member": "4.2 Å into the GaN from interface 2, the N face, (000-1), of GaN against Al₀.₂₅Ga₀.₇₅N (at Ga57, which was bonded to four N)", "HSE06": -1.86, "HISS": -1.94, "r²SCAN": -1.92}, {"member": "6.2 Å into the GaN from interface 1, the Ga face, (0001), of GaN under Al₀.₂₅Ga₀.₇₅N (at Ga85, which was bonded to four N)", "HSE06": -1.87, "HISS": -1.94, "r²SCAN": -1.93}], "agreement": {"margin": 0.05, "all methods": {"on_each_member's_sign": {"agree": 3, "disagree": 0}, "on_each_pair's_order": {"agree": 0, "disagree": 0, "too_close_to_tell": 3}}, "HISS against HSE06": {"on_each_member's_sign": {"agree": 3, "disagree": 0}, "on_each_pair's_order": {"agree": 0, "disagree": 0, "too_close_to_tell": 3}, "mean_difference": -0.0767, "mean_absolute_difference_as_percent_of_the_mean_size": 4.1, "mean_absolute_difference_in_changes_between_members_as_percent_of_their_mean_size": null}, "r²SCAN against HSE06": {"on_each_member's_sign": {"agree": 3, "disagree": 0}, "on_each_pair's_order": {"agree": 0, "disagree": 0, "too_close_to_tell": 3}, "mean_difference": -0.06, "mean_absolute_difference_as_percent_of_the_mean_size": 3.2, "mean_absolute_difference_in_changes_between_members_as_percent_of_their_mean_size": null}}}]}